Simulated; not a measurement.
{"title": "A matched pair for the selective deposition of Ru: Ru(tmm)(CO)₃, with Hacac as the inhibitor, on Ru(0001) and on Ta₂O₅", "precursor": "Ru(tmm)(CO)₃ [tricarbonyl(trimethylenemethane)ruthenium]", "inhibitor": "Hacac [acetylacetone (enol)]", "co-reactant": "H₂ [hydrogen]", "series": ["Selective deposition: Ru(tmm)(CO)₃ [tricarbonyl(trimethylenemethane)ruthenium], after each inhibitor, on two surfaces. The first is bare Ru(0001), and the second is amorphous Ta₂O₅ with 4.7 OH per nm²", "Selective deposition: Ru(tmm)(CO)₃ [tricarbonyl(trimethylenemethane)ruthenium], after Hacac [acetylacetone (enol)], on two surfaces. The first is bare Ru(0001), and the second is each member in turn"], "method": "Plane-wave PAW DFT, on periodic slabs. Learned potentials quenched any glass and proposed the poses and paths, and r²SCAN+rVV10 refined the lowest, so it gives the structures, bond lengths and charges. The other functionals' energies are single points on those structures, with hybrids only where the slab has a gap. A lower pose or path may exist, and only a few sorts of first reaction were searched. On a layer those were up to three sorts at what is left of the surface, and one attack on the inhibitor.", "known_errors": "Such calculations failed our test of whether they predict a measured selectivity. A kinetic rule, which we fixed beforehand, turned their energies into a call of growth on one surface, on the other, or with no selectivity. It was right for 22 of 50 published cases (44%), where always saying “no selectivity” is right for 25. Of the 25 selective cases it got 6 and had 3 backwards, and it called 9 of the other 25 selective. Where all the functionals agreed it was right for 19 of 38. On 24 further cases it got 11, as does that same guess. This tests the slabs, the energies and that rule together, and says nothing of any one energy's accuracy. The simpler comparisons of rates that are given here weren't tested themselves, and neither they nor the methods' agreement should be read as a forecast of whether or where a film grows. Each surface is one small, ideal patch, which is taken to stay as it is. A rate is that of the most reactive site that was found, however scarce, so a face with few such sites can seem as reactive as one with many. Steps, grain boundaries, dirt, later reactions, the precursor's decomposition in the gas and the growth of nuclei are left out, so a ratio of first steps' rates isn't a film's selectivity. This method's transition states missed our check against measurements: r²SCAN+rVV10 put 18 of 19, mostly of small molecules on silicon and metals, lower against the gas than experiments do, and was off by 0.38 eV on average (76% of their mean size, or 3.7 decades in a rate at 250 °C), and rev-vdW-DF2 by 0.30 eV (59%). A second check judged r²SCAN+rVV10's mean errors by pass marks that we fixed beforehand. Its measurements are mostly of small molecules, and its desorptions mostly of weakly bound ones, near 200 K. The 55 free-energy barriers to desorption from metals were 22% off, mostly too high, which passes, but is no better than guessing one value for all (rev-vdW-DF2 was 30% off, mostly too low, and misses). Without Au and Ag r²SCAN+rVV10's error is 32%, which would miss. The 31 on bare oxides and graphite were 18% off, which passes (rev-vdW-DF2 was 29% off, and misses). The 20 prefactors of desorption were 1.5 decades off, mostly too high, which only just passes, but is no better than guessing one value for all. The 16 free-energy barriers to a first reaction on metals were 26% off, mostly too low, which misses (rev-vdW-DF2 was 26% off, mostly too low, and misses). The 14 free-energy barriers to a layer's decomposition on metals were 51% off, mostly too high, which misses, and is no better than guessing one value for all (rev-vdW-DF2 was 50% off, and misses). The worst was four times too high, in a perfect layer that left its fragments no free site, and 3 more layers gave no value. The 10 chances that a precursor reacts at a collision were 4.2 decades off, too high in 8, which misses, and is no better than guessing one value for all (rev-vdW-DF2 was 4.0 decades off, too high in 8, and misses). About half of those references are our estimates from the dose that saturates a face, whereas the calculation is for its best site. The 12 chances that H₂ or CH₄ reacts at a collision with a metal were 1.6 decades off, too high in 12, which passes (rev-vdW-DF2 was 1.0 decades off, too high in 10, and passes). The 43 full layers' densities were 27% off, which misses. On metals the outcome was right for 42 of 43 molecules that react on heating, and 18 of 27 that leave whole, which misses. Another 5 of its slowest cases hadn't ended. No rate was checked for a precursor of Mo, Ru or Hf, on a native oxide, or for any precursor on a layer. The Ta₂O₅ slab isn't in its lowest form. The values here count from the slab as it was prepared, unless they say otherwise.", "definitions": "Energies are electronic ones, in eV, with no zero-point term. A binding energy, a top and a reaction energy count from the surface and the molecule apart, and are negative where they lie lower. A reaction's top is its highest saddle, or what stands in for one, and its products may lie higher still. Its barrier is that top above the whole molecule's bound state, as it's given. No barrier was searched between that state and the gas or a path's start, so the desorption barrier is taken as the binding's size. A reaction's values are those of the site where its path was followed, and its product may lie lower at another. A table of the fastest reaction's rates takes each method's own fastest at each temperature. But on a layer each reaction's way in from the gas was followed too, and gives the top where it's the harder step. A layer's loss counts from the intact layer, with any co-reactant apart. It's that of one of the better-held molecules, so a weaker one may go sooner, and the last ones later. A method that has no value for it is given r²SCAN+rVV10's in the fates. Those and the uptakes are a freshly dosed layer's, before any co-reactant. A star marks what is bound to the surface, and ·H a molecule or ligand that has taken up a hydrogen.", "rates": {"about": "Rates are by transition-state theory, from each named method's energies on r²SCAN+rVV10's structures, with a value for each temperature. The spread is the range of the methods' logarithms. rev-vdW-DF2 and optB88-vdW are close kin, so their agreement shows little. Gases are ideal, with their translation, rigid rotation, symmetry number and spin. Calculated vibrations are r²SCAN+rVV10's harmonic ones, of the whole molecule and of the surface's light atoms that it engages. A small imaginary one counts as real, and any under 50 cm⁻¹ is raised to that. Estimated vibrations come from a rule of ours, which turns a gas's rigid motions into soft vibrations and is fitted to calculated ones, so their prefactors are only typical ones. On 919 calculated states, most of them outside that fit, it misses the free energy's thermal part by 12% on average (about 13-fold in a rate at 280 °C), and by far more with bulky ligands, so it's shifted to match a like calculated state where there is one. For a bulky precursor that is bonded or reacting on an insulator's layer, that shift instead comes from fits of ours to how tightly its structure is held, made on about 4,000 calculated states. With each face left out in turn, they miss those states' thermal part by 5% on average (about threefold in a rate at 250 °C). They're less sure in the most crowded states, and at a top that is no saddle. On a conductor's layer the same fits are used, and are less sure, since they were made on insulators. They're corrected there by half of their mean miss on the clean face, for that precursor or else for others. Every site is taken to cover 0.2 nm², to match the calculated one, to ignore its neighbours and to trap each molecule that strikes it while it's empty. Desorption follows from that by detailed balance. “At once” marks a constant over kT/h, about 10¹³ s⁻¹, where this theory fails and no spread is given. A reaction's rate is how fast an unreacted site is converted for good, if that were its only reaction. A product can fall back until its by-product leaves, or until a further step uses it up, which is assumed to take a second. Only the time that a site spends unreacted is counted, unless a reaction's note says otherwise, so a rate can exceed that step's. A layer's group that leaves as a molecule counts as lost only once it's in the gas. An H atom that splits off an arriving molecule on a metal is assumed not to return. The rate includes the wait for a molecule, so it can't exceed the collisions, and methods that all reach that limit may still differ on the barrier. Tunnelling, other conformers and a weakly bound molecule's free gliding are left out, so the spread isn't the whole error. These are single steps on an ideal face, and not rates of growth.", "celsius": [150, 250, 350], "pressures_Pa": {"precursor": 10, "inhibitor": 100, "co-reactant": 100}}, "surfaces": {"Ru(0001)": {"is": "bare Ru(0001)", "work_function_eV": {"r²SCAN+rVV10": 5.15}}, "Ta₂O₅": {"is": "amorphous Ta₂O₅ with 4.7 OH per nm²", "note": "This is one patch of 1.3 nm² of one glass, whose sites differ from each other and from other patches'.", "slab's_band_edges_from_the_vacuum_eV": {"r²SCAN+rVV10": {"highest_filled": -6.63, "lowest_empty": -2.87}, "HSE06-D3(BJ)": {"highest_filled": -7.41, "lowest_empty": -2.54}}}}, "precursor_on_the_clean_surfaces": {"Ru(0001)": {"cell": "1.01 nm², 64 atoms before the gas, 3×3 k-points and 540 eV", "doubts": ["Some of these results are doubtful; see the notes after them."], "whole_molecule": {"held_by": "10 bonds between its C and the face's Ru, 3 bonds between its Ru and the face's Ru and 1 bond between its O and the face's Ru", "shortest_distances_Å": {"its C to the face's Ru": 2.0, "its Ru to the face's Ru": 2.66, "its O to the face's Ru": 2.19}, "its_most_stretched_bond": "Ru–C, by 61%", "bader_charge_of_the_bound_molecule_e": -1.39, "binding_energy_eV": {"r²SCAN+rVV10": -4.17, "rev-vdW-DF2": -3.54, "optB88-vdW": -3.2, "spread": "0.97 eV (23%)"}, "vibrations": "calculated", "desorption": {"log10_prefactor_per_second_at_250_C": 18.9, "log10_rate_constant_per_second": {"r²SCAN+rVV10": [-32.3, -22.5, -15.8], "rev-vdW-DF2": [-24.7, -16.3, -10.7], "optB88-vdW": [-20.7, -13.1, -8.0], "spread": [11.6, 9.4, 7.8]}}}, "fastest_reaction_by_r²SCAN+rVV10_at_250_C": {"equation": "Ru(tmm)(CO)₃ → C₇H₅O₃Ru* + H*, by C–H scission", "doubts": ["Its top is the highest structure on the lowest way through all that DFT's search calculated, and may be no true saddle.", "Some of these results are doubtful; see the notes after them."], "sort": "scission of one of its C–H bonds", "lengths_at_its_top_Å": {"C–H, parting": 1.57}, "bader_charge_of_the_gas's_atoms_at_its_end_e": -1.74, "reaction_energy_eV": {"r²SCAN+rVV10": -4.55, "rev-vdW-DF2": -3.88, "optB88-vdW": -3.49, "spread": "1.06 eV (23%)"}, "vibrations": "calculated", "log10_prefactor_per_second_at_250_C": 13.1, "notes_on_the_results": {"doubts": ["An approximate top stands in for its transition state, so its rate is rough."]}}, "other_reactions": [{"equation": "Ru(tmm)(CO)₃ → Ru(tmm)(CO)₂* + CO*", "doubts": ["Some of these results are doubtful; see the notes after them."], "r²SCAN+rVV10": {"reaction_energy_eV": -4.26}, "notes_on_the_results": {"doubts": ["At 250 °C its product mostly falls back.", "Its top has no imaginary vibration among the atoms that were moved, so it's very flat, or needs more of the face to move.", "Its reaction energy is that of a lower form of the product, to which no way was calculated."]}}], "notes_on_the_results": {"doubts": ["The bound molecule has a bond far longer than in the gas (Ru–C, by 61%), so it's only loosely called whole. Its binding, and the barriers that count from it, are those of a molecule that has already opened or partly come apart."]}}, "Ta₂O₅": {"cell": "1.27 nm², 102 atoms before the gas, 1×1 k-points and 540 eV", "whole_molecule": {"held_by": "1 hydrogen bond between its O and the face's H", "shortest_distances_Å": {"its O to the face's H": 2.14}, "bader_charge_of_the_bound_molecule_e": 0.0, "binding_energy_eV": {"r²SCAN+rVV10": -0.96, "rev-vdW-DF2": -0.75, "optB88-vdW": -1.06, "HSE06-D3(BJ)": -1.12, "ωB97M-V": -1.04, "spread": "0.37 eV (39%)"}, "vibrations": "calculated", "desorption": {"log10_prefactor_per_second_at_250_C": 17.5, "log10_rate_constant_per_second": {"r²SCAN+rVV10": [7.3, 9.3, 10.6], "rev-vdW-DF2": [9.9, 11.4, 12.4], "optB88-vdW": [6.1, 8.3, 9.8], "HSE06-D3(BJ)": [5.5, 7.8, 9.3], "ωB97M-V": [6.4, 8.5, 10.0], "spread": [4.4, 3.6, 3.1]}}}, "fastest_reaction_by_r²SCAN+rVV10_at_250_C": {"equation": "O–H* + Ru(tmm)(CO)₃ → O–Ru(CO)₃(tmm·H)*", "doubts": ["Some of these results are doubtful; see the notes after them."], "sort": "addition of the face's O–H to its tmm ligand and its Ru", "lengths_at_its_top_Å": {"O–H, parting": 1.45, "H–C, forming": 1.35, "Ru–O, forming": 3.2}, "bader_charge_of_the_gas's_atoms_at_its_end_e": 0.71, "reaction_energy_eV": {"r²SCAN+rVV10": -1.41, "rev-vdW-DF2": -1.19, "optB88-vdW": -1.57, "HSE06-D3(BJ)": -1.49, "ωB97M-V": -1.54, "spread": "0.38 eV (27%)"}, "vibrations": "calculated", "log10_prefactor_per_second_at_250_C": 12.9, "notes_on_the_results": {"doubts": ["A path with a saddle 0.24 eV lower was passed over, for its poorer product or its other stages.", "Its reaction energy is that of a lower form of the product, to which no way was calculated."]}}, "other_reactions": [{"equation": "Ru(tmm)(CO)₃ → Ru(tmm)(CO)₂* + CO", "r²SCAN+rVV10": {"reaction_energy_with_the_by_product_in_the_gas_eV": 0.4}}]}}, "inhibitor_on_the_clean_surfaces": {"Ru(0001)": {"cell": "1.01 nm², 64 atoms before the gas, 3×3 k-points and 540 eV", "whole_molecule": {"held_by": "4 bonds between its C and the face's Ru, 2 bonds between its O and the face's Ru and 1 bond between its H and the face's Ru", "shortest_distances_Å": {"its C to the face's Ru": 2.18, "its O to the face's Ru": 2.11, "its H to the face's Ru": 1.83}, "its_most_stretched_bond": "C–H, by 9%", "bader_charge_of_the_bound_molecule_e": -0.6, "binding_energy_eV": {"r²SCAN+rVV10": -2.17, "rev-vdW-DF2": -1.67, "optB88-vdW": -1.52, "spread": "0.65 eV (30%)"}, "vibrations": "calculated", "desorption": {"log10_prefactor_per_second_at_250_C": 20.0, "log10_rate_constant_per_second": {"r²SCAN+rVV10": [-6.1, -1.1, 2.3], "rev-vdW-DF2": [-0.2, 3.7, 6.3], "optB88-vdW": [1.5, 5.1, 7.5], "spread": [7.6, 6.2, 5.2]}}}, "fastest_reaction_by_r²SCAN+rVV10_at_250_C": {"equation": "Hacac → C₅H₇O₂* + H*, by C–H scission", "doubts": ["Some of these results are doubtful; see the notes after them."], "sort": "scission of one of its C–H bonds", "lengths_at_its_top_Å": {"C–H, parting": 1.39}, "bader_charge_of_the_gas's_atoms_at_its_end_e": -1.01, "reaction_energy_eV": {"r²SCAN+rVV10": -3.0, "rev-vdW-DF2": -2.44, "optB88-vdW": -2.28, "spread": "0.72 eV (24%)"}, "vibrations": "calculated", "notes_on_the_results": {"doubts": ["Its reaction energy is that of a lower form of the product, to which no way was calculated."]}}, "other_reactions": [{"equation": "Hacac → acac* + H*, by O–H scission", "doubts": ["Some of these results are doubtful; see the notes after them."], "r²SCAN+rVV10": {"reaction_energy_eV": -2.68}, "notes_on_the_results": {"doubts": ["Its reaction energy is that of a lower form of the product, to which no way was calculated."]}}]}, "Ta₂O₅": {"cell": "1.27 nm², 102 atoms before the gas, 1×1 k-points and 540 eV", "whole_molecule": {"held_by": "2 hydrogen bonds between its O and the face's H", "shortest_distances_Å": {"its O to the face's H": 1.72}, "bader_charge_of_the_bound_molecule_e": 0.07, "binding_energy_eV": {"r²SCAN+rVV10": -1.36, "rev-vdW-DF2": -1.17, "optB88-vdW": -1.46, "HSE06-D3(BJ)": -1.46, "ωB97M-V": -1.44, "spread": "0.29 eV (21%)"}, "vibrations": "calculated", "desorption": {"log10_prefactor_per_second_at_250_C": 19.0, "log10_rate_constant_per_second": {"r²SCAN+rVV10": [4.0, 6.9, 8.8], "rev-vdW-DF2": [6.2, 8.7, 10.3], "optB88-vdW": [2.8, 6.0, 8.0], "HSE06-D3(BJ)": [2.8, 5.9, 8.0], "ωB97M-V": [3.0, 6.1, 8.2], "spread": [3.4, 2.8, 2.3]}}}, "fastest_reaction_by_r²SCAN+rVV10_at_250_C": {"equation": "OH* + Hacac → acac* + H₂O", "sort": "condensation of its O–H with the face's O–H group", "lengths_at_its_top_Å": {"O–H, parting": 1.16, "H–O, forming": 1.25, "Ta–O, forming": 2.04}, "reaction_energy_with_the_by_product_in_the_gas_eV": {"r²SCAN+rVV10": -0.86, "rev-vdW-DF2": -0.75, "optB88-vdW": -0.95, "HSE06-D3(BJ)": -0.87, "ωB97M-V": -0.95, "spread": "0.20 eV (23%)"}, "desorption_barrier_of_the_by_product_eV": {"r²SCAN+rVV10": 0.25, "rev-vdW-DF2": 0.18, "optB88-vdW": 0.23, "HSE06-D3(BJ)": 0.22, "ωB97M-V": 0.19, "spread": "0.07 eV (28%)"}, "vibrations": "calculated", "log10_prefactor_per_second_at_250_C": 12.7}, "other_reactions": [{"equation": "Hacac → acac* + H*, by O–H scission", "doubts": ["Some of these results are doubtful; see the notes after them."], "r²SCAN+rVV10": {"reaction_energy_eV": -1.16}, "notes_on_the_results": {"doubts": ["At 250 °C its product mostly falls back.", "Its product is only a shoulder just past the saddle, and no settled form of it was found."]}}]}}, "inhibitor_layers": {"Ru(0001)": {"form": "a layer of C₅H₇O₂ from Hacac, held by C–Ru and O–Ru bonds (Hacac → C₅H₇O₂* + ½ H₂)", "molecules_in_the_cell": 4, "molecules_per_nm2": 2.5, "height_Å": 4.5, "bonds_to_the_face": {"C–Ru": {"for_each_molecule": 3.0, "mean_Å": 2.25}, "O–Ru": {"for_each_molecule": 1.8, "mean_Å": 2.17}}, "share_of_the_face_hidden_from_above": 0.89, "widest_opening_from_above_Å": 1.5, "widest_opening_with_one_missing_Å": 3.9, "energy_of_adding_the_first_eV": {"r²SCAN+rVV10": -2.35, "rev-vdW-DF2": -1.91, "optB88-vdW": -1.8, "spread": "0.55 eV (23%)"}}, "Ta₂O₅": {"height_Å": 3.5, "bonds_to_the_face": {"O–Ta": {"for_each_molecule": 1.8, "mean_Å": 2.12}}, "hydrogen_bonds": {"the face's O–H to its O": {"for_each_molecule": 0.5, "mean_Å": 1.73}}, "share_of_the_face_hidden_from_above": 0.85, "widest_opening_with_one_missing_Å": 5.3, "face's_protons_left_in_the_cell": {"O–H": 2}, "energy_of_adding_the_first_eV": {"r²SCAN+rVV10": -0.86, "rev-vdW-DF2": -0.75, "optB88-vdW": -0.95, "HSE06-D3(BJ)": -0.87, "ωB97M-V": -0.95, "spread": "0.20 eV (23%)"}, "loss_by_heat": {"equation": "C₅H₇O₂* + H* → Hacac", "doubts": ["The step C₅H₇O₂* + H* → Hacac uses up a cell's 2 remaining acidic H, so by itself it can take at most 2 of its 4 molecules, and only thins the layer.", "Some of these results are doubtful; see the notes after them."], "reaction_energy_with_the_by_product_in_the_gas_eV": {"r²SCAN+rVV10": 1.11, "rev-vdW-DF2": 0.93, "optB88-vdW": 1.24, "HSE06-D3(BJ)": 1.05, "ωB97M-V": 1.26, "spread": "0.33 eV (30%)"}, "vibrations": "calculated", "log10_rate_per_molecule_per_second": {"r²SCAN+rVV10": [-0.5, 2.2, 4.1], "rev-vdW-DF2": [0.4, 3.0, 4.7], "optB88-vdW": [-0.5, 2.2, 4.1], "HSE06-D3(BJ)": [0.2, 2.7, 4.5], "ωB97M-V": [-2.5, 0.5]}, "notes_on_the_results": {"doubts": ["A stretch of its way has no located saddle, and a higher one may lie there.", "The layer is crowded, in that its weakest molecule gains 1.1 eV less than a lone one in r²SCAN+rVV10. Any one molecule's loss can relieve that, so a fast loss may only thin the layer."]}}, "loss_by_H₂": {"equation": "C₅H₇O₂* + H₂ → Hacac + H*", "doubts": ["Some of these results are doubtful; see the notes after them."], "note": "In r²SCAN+rVV10 its top is crossed far faster than this, and the rate is set by the escape of what leaves.", "reaction_energy_with_the_by_product_adsorbed_eV": {"r²SCAN+rVV10": 1.01, "rev-vdW-DF2": 1.09, "optB88-vdW": 1.15, "HSE06-D3(BJ)": 0.94, "ωB97M-V": 1.12, "spread": "0.21 eV (21%)"}, "reaction_energy_with_the_by_product_in_the_gas_eV": {"r²SCAN+rVV10": 2.2, "rev-vdW-DF2": 1.95, "optB88-vdW": 2.34, "HSE06-D3(BJ)": 2.02, "ωB97M-V": 2.27, "spread": "0.39 eV (18%)"}, "vibrations": "calculated", "log10_rate_per_molecule_per_second": {"r²SCAN+rVV10": [-16.3, -11.3, -7.9], "rev-vdW-DF2": [-13.3, -8.9, -6.1], "optB88-vdW": [-17.9, -12.6, -9.0], "HSE06-D3(BJ)": [-14.2, -9.6, -6.5], "ωB97M-V": [-17.1, -11.9, -8.4], "spread": [4.6, 3.7, 2.9]}, "notes_on_the_results": {"doubts": ["The layer is crowded, in that its weakest molecule gains 1.1 eV less than a lone one in r²SCAN+rVV10. Any one molecule's loss can relieve that, so a fast loss may only thin the layer."]}}, "notes_on_the_results": {"doubts": ["At 200 °C, with the inhibitor at 100 Pa and what it gives off at 0.1 Pa, this layer's free energy is up to 0.3 eV a cell above that of a layer of 3 molecules, by r²SCAN+rVV10 and a lone molecule's thermal terms. So it would fill only with more of the inhibitor, or less of that gas."]}}}, "precursor_on_a_full_layer": {"Ru(0001)": {"cell": "1.57 nm², with 156 atoms in the slab and its layer, 2×2 k-points and a cutoff of 540 eV", "whole_molecule": {"held_by": "no bond or hydrogen bond, going by distances", "shortest_distances_Å": {"its O to an inhibitor's H": 2.35}, "height_of_its_Ru_above_the_undisturbed_layer's_highest_heavy_atom_Å": 0.3, "bader_charge_of_the_bound_molecule_e": -0.02, "binding_energy_eV": {"r²SCAN+rVV10": -0.61, "rev-vdW-DF2": -0.47, "optB88-vdW": -0.69, "spread": "0.22 eV (36%)"}, "vibrations": "estimated", "desorption": {"log10_prefactor_per_second_at_250_C": 17.6, "log10_rate_constant_per_second": {"r²SCAN+rVV10": [11.6, 12.8, "at once"], "rev-vdW-DF2": ["at once", "at once", "at once"], "optB88-vdW": [10.7, 12.0, 12.9]}}}, "other_reactions": [{"equation": "Ru(tmm)(CO)₃ → C₇H₅O₃Ru* + H*, by C–H scission"}, {"equation": "[C₅H₇O₂]* + Ru(tmm)(CO)₃ → [C₅H₇O₂]Ru(tmm)(CO)₂* + CO, where the inhibitor's group is in square brackets", "r²SCAN+rVV10": {"reaction_energy_with_the_by_product_in_the_gas_eV": 1.05}}]}, "Ta₂O₅": {"note": "These take the layer as given, though r²SCAN+rVV10 doesn't show it to stay at 250 or 350 °C.", "cell": "1.27 nm², with 150 atoms in the slab and its layer, 1×1 k-points and a cutoff of 540 eV", "whole_molecule": {"held_by": "no bond or hydrogen bond, going by distances", "shortest_distances_Å": {"its H to the face's O": 2.56}, "height_of_its_Ru_above_the_undisturbed_layer's_highest_heavy_atom_Å": 0.3, "bader_charge_of_the_bound_molecule_e": -0.01, "binding_energy_eV": {"r²SCAN+rVV10": -0.72, "rev-vdW-DF2": -0.63, "optB88-vdW": -0.89, "HSE06-D3(BJ)": -0.74, "ωB97M-V": -0.77, "spread": "0.26 eV (36%)"}, "vibrations": "estimated", "desorption": {"log10_prefactor_per_second_at_250_C": 17.6, "log10_rate_constant_per_second": {"r²SCAN+rVV10": [10.3, 11.7, 12.6], "rev-vdW-DF2": [11.4, 12.6, "at once"], "optB88-vdW": [8.3, 10.1, 11.2], "HSE06-D3(BJ)": [10.1, 11.6, 12.5], "ωB97M-V": [9.7, 11.2, 12.2], "spread": [3.1, 2.5, null]}}}, "fastest_reaction_by_r²SCAN+rVV10_at_250_C": {"equation": "Ru(tmm)(CO)₃ → Ru(tmm)(CO)₂* + CO", "doubts": ["Some of these results are doubtful; see the notes after them."], "sort": "loss of its CO to the gas", "lengths_at_its_top_Å": {"Ru–C, parting": 2.89, "Ru–O, forming": 3.6}, "reaction_energy_with_the_by_product_in_the_gas_eV": {"r²SCAN+rVV10": 0.87, "rev-vdW-DF2": 1.01, "HSE06-D3(BJ)": 0.88, "ωB97M-V": 0.55}, "desorption_barrier_of_the_by_product_eV": "The products lie under 0.1 eV higher apart than where the path ended, which may be a strained state.", "vibrations": "estimated", "log10_prefactor_per_second_at_250_C": 13.2, "notes_on_the_results": {"doubts": ["Its saddle wasn't followed down to the reactants and the products."]}}, "other_reactions": [{"equation": "O–H* + Ru(tmm)(CO)₃ → O–Ru(CO)₃(tmm·H)*", "notes_on_the_results": {"doubts": ["At 250 °C its product mostly falls back."]}}, {"equation": "[C₅H₇O₂]* + Ru(tmm)(CO)₃ → [C₅H₇O₂]Ru(tmm)(CO)₂* + CO, where the inhibitor's group is in square brackets", "doubts": ["Its by-product was started where a simple model of dispersion holds it well, so it may bind more strongly elsewhere on the surface.", "Some of these results are doubtful; see the notes after them."], "r²SCAN+rVV10": {"reaction_energy_with_the_by_product_in_the_gas_eV": 1.06}, "notes_on_the_results": {"doubts": ["Its saddle wasn't followed down to the reactants and the products."]}}]}}, "precursor_on_a_layer_with_one_molecule_missing": {"Ru(0001)": {"cell": "1.57 nm², with 142 atoms in the slab and its layer, 2×2 k-points and a cutoff of 540 eV", "whole_molecule": {"held_by": "no bond or hydrogen bond, going by distances", "shortest_distances_Å": {"its H to the face's Ru": 2.66}, "height_of_its_Ru_above_the_undisturbed_layer's_highest_heavy_atom_Å": 2.5, "bader_charge_of_the_bound_molecule_e": -0.03, "binding_energy_eV": {"r²SCAN+rVV10": -0.8, "rev-vdW-DF2": -0.64, "optB88-vdW": -0.85, "spread": "0.21 eV (26%)"}, "vibrations": "estimated", "desorption": {"log10_prefactor_per_second_at_250_C": 17.6, "log10_rate_constant_per_second": {"r²SCAN+rVV10": [9.4, 11.0, 12.0], "rev-vdW-DF2": [11.3, 12.5, "at once"], "optB88-vdW": [8.7, 10.4, 11.6], "spread": [2.1, null]}}}, "notes_on_the_results": {"doubts": ["The whole precursor binds more strongly once it has entered between the inhibitors, which is listed as a reaction."]}}, "Ta₂O₅": {"note": "These take the layer as given, though r²SCAN+rVV10 doesn't show it to stay at 250 or 350 °C.", "cell": "1.27 nm², with 138 atoms in the slab and its layer, 1×1 k-points and a cutoff of 540 eV", "whole_molecule": {"held_by": "hydrogen bonding of its O to the face's H", "shortest_distances_Å": {"its O to the face's H": 2.2}, "height_of_its_Ru_above_the_undisturbed_layer's_highest_heavy_atom_Å": -1.0, "bader_charge_of_the_bound_molecule_e": -0.01, "binding_energy_eV": {"r²SCAN+rVV10": -0.87, "rev-vdW-DF2": -0.78, "optB88-vdW": -1.08, "HSE06-D3(BJ)": -0.95, "ωB97M-V": -0.88, "spread": "0.30 eV (34%)"}, "vibrations": "estimated", "desorption": {"log10_prefactor_per_second_at_250_C": 17.6, "log10_rate_constant_per_second": {"r²SCAN+rVV10": [8.5, 10.3, 11.4], "rev-vdW-DF2": [9.6, 11.2, 12.2], "optB88-vdW": [6.1, 8.3, 9.8], "HSE06-D3(BJ)": [7.5, 9.5, 10.8], "ωB97M-V": [8.4, 10.2, 11.3], "spread": [3.5, 2.9, 2.4]}}}, "fastest_reaction_by_r²SCAN+rVV10_at_250_C": {"equation": "Ru(tmm)(CO)₃ → Ru(tmm)(CO)₂* + CO", "doubts": ["Some of these results are doubtful; see the notes after them."], "sort": "loss of its CO to the gas", "lengths_at_its_top_Å": {"Ru–C, parting": 2.84, "Ru–O, forming": 2.78}, "reaction_energy_with_the_by_product_in_the_gas_eV": {"r²SCAN+rVV10": 0.62, "rev-vdW-DF2": 0.73, "optB88-vdW": 0.42, "HSE06-D3(BJ)": 0.53, "ωB97M-V": 0.35, "spread": "0.38 eV (61%)"}, "desorption_barrier_of_the_by_product_eV": {"r²SCAN+rVV10": 0.16, "rev-vdW-DF2": 0.15, "optB88-vdW": 0.24, "HSE06-D3(BJ)": 0.18, "ωB97M-V": 0.16, "spread": "0.09 eV (56%)"}, "vibrations": "calculated and estimated", "log10_prefactor_per_second_at_250_C": 14.2, "notes_on_the_results": {"doubts": ["Its saddle wasn't followed down to the reactants and the products."]}}, "other_reactions": [{"equation": "O–H* + Ru(tmm)(CO)₃ → O–Ru(CO)₃(tmm·H)*", "notes_on_the_results": {"doubts": ["At 250 °C its product mostly falls back."]}}, {"equation": "[C₅H₇O₂]* + Ru(tmm)(CO)₃ → [C₅H₇O₂]Ru(tmm)(CO)₂* + CO, where the inhibitor's group is in square brackets", "r²SCAN+rVV10": {"reaction_energy_with_the_by_product_in_the_gas_eV": 0.69}}]}}, "comparison": {"about": "These are calculated steps on ideal slabs, and no forecast of whether or where a film grows, even where the methods agree. A rule that we built on such steps called 22 of 50 published cases of selective deposition rightly (44%), where always saying “no selectivity” gets 25. What follows comes from the same states as the rates above. The precursor's uptake is how often an empty site gains it for at least a second. Where the bound molecule stays that long, every collision is assumed to count, less any that a calculated saddle before that state turns back. Otherwise it's the collisions times the chance of its likeliest reaction that leaves its central atom there. It has a range where a product can fall back or carry that atom off, or where the whole molecule, if it ignored its neighbours, would fill most sites but leaves within a second, as the further step that uses that state up takes a second or no time. Where r²SCAN+rVV10 has a by-product leave within that second, its calculated exit is the further step, and gives no range. By our own criterion the inhibitor stays where a lone molecule takes the layer's form within 100 s at 100 Pa, and then can't return to the gas within a second. A form that loses an H to a metal, or an acidic one to a bare metallic nitride's N or a metal's adsorbed O (whose hop to the metal is assumed), stays instead unless it's over 0.2 eV uphill in free energy, with that H adsorbed or gone as H₂ at 0.1 Pa, and always where we lack the H's energy. The layer is then taken to be complete, unless heat removes one of its molecules, or takes one over the top of a scission on a metal (other than a β hydrogen's), within a second, which may only thin it, and the precursor then has no rate. Nor has it where a form that wouldn't last crosses such a top, or loses one of two fragments other than H, sooner than it returns to the gas. Otherwise, where no form stays the surface is taken to be clean, though a few molecules may still break there, and where only another form does, whose layer wasn't calculated, the precursor has no rate. A layer is full by our own cut-off on what a further molecule gains, and a missing molecule's site is as it was before the inhibitor came. Further bonds, cross-links and reactions of a molecule's leftover ligands are left out, and only a few sorts of loss were searched. A form that has given off a by-product is assumed not to return, though on a hydroxylated oxide it might, by taking a neighbouring OH's proton.", "the_inhibitor's_fate": {"Ru(0001)": {"note": "These leave out its decomposition, which has no calculated rate.", "r²SCAN+rVV10": ["stays unless it decomposes", "stays unless it decomposes", "stays unless it decomposes"], "rev-vdW-DF2": ["stays unless it decomposes", "stays unless it decomposes", "stays but may not fill its layer"], "optB88-vdW": ["stays unless it decomposes", "stays unless it decomposes", "stays but may not fill its layer"]}, "Ta₂O₅": {"r²SCAN+rVV10": ["stays but may not fill its layer", "is thinned by heat", "is thinned by heat"], "rev-vdW-DF2": ["is thinned by heat", "is thinned by heat", "is thinned by heat"], "optB88-vdW": ["stays", "is thinned by heat", "is thinned by heat"], "HSE06-D3(BJ)": ["is thinned by heat", "is thinned by heat", "is thinned by heat"], "ωB97M-V": ["stays", "is thinned by heat", "is thinned by heat"]}}, "log10_of_the_precursor's_uptake_on_Ru(0001)_over_that_on_Ta₂O₅": {"without the inhibitor": {"r²SCAN+rVV10": [7.5, 7.0, 7.5], "rev-vdW-DF2": [8.4, 8.0, "7.2 to 9.3"], "optB88-vdW": [5.2, 5.1, "5.0 to 6.2"], "spread": [3.2, 2.9, 3.1]}}, "at_250_C": {"the inhibitor": "By r²SCAN+rVV10, on Ru(0001) the inhibitor stays unless it decomposes, and on Ta₂O₅ it is thinned by heat. On Ru(0001) no rate is given for the layer's loss by heat or H₂. On Ta₂O₅ heat removes a better-held molecule of the layer in very roughly 10^-2 s (C₅H₇O₂* + H* → Hacac, +1.1 eV), but that uses up the acidic H, and so only thins it. What that leaves can differ from the calculated gap. The film's own surface is like Ru(0001), so in this model further doses of the inhibitor would fare on the film as they do there.", "without the inhibitor": "By r²SCAN+rVV10, on Ru(0001) the precursor binds by 4.2 eV and stays, and is assumed to be taken up at every collision, which is an upper limit, as any barrier on its way in is left out. On Ru(0001) its bound state already has a bond far longer than in the gas, and so is partly reacted. On Ta₂O₅ the precursor is taken up by reacting (O–H* + Ru(tmm)(CO)₃ → O–Ru(CO)₃(tmm·H)*), at about 10^-3 s⁻¹. On Ta₂O₅ that reaction may have an easier way than the one that is given, so the rate may be too low. Its calculated uptake is at least tenfold faster on Ru(0001) by all 3 methods."}}, "run_times": {"about": "Measured hours of all the calculations that this pair draws on, most of which other records share. A card is a GPU.", "programs": ["dft", "dft", "PET-MAD-S 1.6.0", "simple-dftd3 1.7"], "r²SCAN+rVV10": {"core_hours": 1805.42}, "rev-vdW-DF2": {"core_hours": 255.14}, "optB88-vdW": {"core_hours": 242.62}, "HSE06-D3(BJ)": {"core_hours": 107.62, "card_hours": 0.19}, "ωB97M-V": {"core_hours": 237.26, "card_hours": 0.47}, "searches, and other runs": {"core_hours": 834.55, "card_hours": 0.41}}}